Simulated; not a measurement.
{"formula": "YPd2Au5", "space_group": "Pbam", "property": "orbital make-up of the electronic states", "method": {"name": "r²SCAN, with Löwdin's projections of the states", "program": "our DFT code", "known_error": "In our tests on 61 crystals, our DFT code and VASP agreed within 0.05 eV on a centre and 1 point on a share nine times in ten, but another choice of orbitals often changes a share by 10 to 60% of itself, and typically moves a centre by 0.1 eV, or by 0.3 for an early metal's d and 0.7 for a metal's p."}, "notes": ["Our DFT code projects the states on free atoms' orbitals, made orthogonal by Löwdin's method, and our own script averages over energy, so counts and shares are approximate.", "A shell's centre is the mean energy of the middle 80% of its filled states, over all its element's atoms, and its marks are the means around their 10% and 90% points. Its count includes its share of the bonds, so a formally empty shell has one too.", "Energies are from the Fermi level, and states are counted down to −12 eV, or −17 for Y 4d. A shell may have gaps between its marks, so its centre is a mean and needn't be a level. Weight in a distant band can pull a mark far out, and the centre too.", "Densities of states are of both spins, and are converged to about 5%, except beside narrow peaks and in dips. Those at the Fermi level are averaged over about 0.1 eV, so beside a steep edge they take in its tail.", "The d shell of Y is wide enough to take in part of the neighbours' states, so its weight in the filled states and at the Fermi level can be too high.", "These states are calculated without spin–orbit coupling, which would split Au 5d."], "caution": "Some of these results are doubtful; see the notes after them.", "structure": {"cell": {"a": 5.851, "b": 11.697, "c": 4.162}, "sites": [["Y", "2a", 0, 0, 0], ["Pd", "4h", 0.2458, 0.376, 0.5], ["Au", "2c", 0, 0.5, 0], ["Au", "4g", -0.0013, 0.2495, 0], ["Au", "4h", 0.2446, 0.629, 0.5]], "relaxed_in": "r²SCAN", "starting_structure": "a calculated one from the Alexandria database"}, "values": {"filled_shells": {"Y 4d": {"electrons_per_atom": 2.1, "centre_eV": -3.55, "lower_mark_eV": -6.2, "upper_mark_eV": -0.6}, "Pd 4d": {"electrons_per_atom": 9.4, "centre_eV": -2.57, "lower_mark_eV": -5.0, "upper_mark_eV": -1.5}, "Au 5d": {"electrons_per_atom": 9.7, "centre_eV": -4.48, "lower_mark_eV": -6.1, "upper_mark_eV": -2.3}}, "states_at_the_fermi_level_per_eV_per_atom": 0.26, "mean_states_per_eV_per_atom_in_ranges_from_the_fermi_level": {"−1.5 to 0 eV": 0.41, "−0.3 to 0 eV": 0.3, "0 to 0.3 eV": 0.25, "0 to 1.5 eV": 0.33}, "shares_at_the_fermi_level_percent": {"Y 4d": 19, "Pd 4d": 16, "Au 5d": 14, "the rest": 50}, "states_at_the_fermi_level_per_eV_per_atom_of_its_element": {"Y 4d": 0.4, "Pd 4d": 0.17, "Au 5d": 0.059}}, "ground_state": {"method": "r²SCAN", "program": "our DFT code", "energy_above_hull_meV_per_atom": 15, "magnetic_order": "none"}, "notes_on_the_results": {"notes": ["Within 1.5 eV of the Fermi level the density of states, per eV and atom and averaged over about 0.1 eV, is highest (0.84) at the lower end of that range. Within 1.5 eV of the Fermi level it is lowest (0.25) at +0.15 eV.", "The rest of the states lies in shells that aren't named, such as most elements' outer s, or in no orbital, as between the atoms. At the Fermi level it is so large that the named shells are a poor description. Most metals' empty p shells aren't projected on, so their neighbours' counts and shares take in part of that weight."]}, "run_times": {"this_property": ["Our DFT code, r²SCAN single point with density of states (16 atoms, 162 k-points, 1,056-point k-mesh for the density of states): 52 s on 16 vCPUs (AMD EPYC)."]}}